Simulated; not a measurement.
{"title": "Selective deposition: MoCl₅ [molybdenum pentachloride] on a layer of the inhibitor SiMe₃(NMe₂) [(dimethylamino)trimethylsilane] on bare CoSi₂(111), ending in a Si–Co–Si trilayer", "layer": {"each_molecule_binds_by": "SiMe₃(NMe₂) → SiC₅H₁₄N* + H*", "molecules_in_the_full_cell": 3, "molecules_per_nm2": 2.7, "note": "The layer is taken as given here, whether or not it would form and last at a process's temperature."}, "notation": "A star marks what is bound to the surface, and an inhibitor's group is written as its formula in square brackets.", "series": [{"series": "Selective deposition: MoCl₅ [molybdenum pentachloride] on a layer of SiMe₃(NMe₂) [(dimethylamino)trimethylsilane] on each surface", "what_changes": "the surface"}, {"series": "Selective deposition: each precursor on a layer of SiMe₃(NMe₂) [(dimethylamino)trimethylsilane] on bare CoSi₂(111), ending in a Si–Co–Si trilayer", "what_changes": "the precursor"}, {"series": "Selective deposition: MoCl₅ [molybdenum pentachloride] on a layer of each inhibitor on bare CoSi₂(111), ending in a Si–Co–Si trilayer", "what_changes": "the inhibitor"}], "method": {"slab": "The slab was cut from the bulk crystal, with 3 Si–Co–Si trilayers. The lowest is held at the bulk's places. Learned potentials proposed the layer's packing. For this record DFT relaxed all but the 27 held atoms of the slab's 147 (Co₂₇Si₅₇C₁₅H₄₅N₃), in a periodic cell of 11.26 by 11.26 Å at 120° (1.10 nm²) that is 30 Å high. Those atoms and that height are the full layer's.", "dft": "Plane-wave PAW DFT, with a cutoff of 510 eV (around which the plane waves fade out), a 3×3 mesh of k-points shifted from Γ by 0.5 and 0.5 of a step, Gaussian smearing of 0.2 eV and a dipole correction. Each gas is one molecule in a box, at the same cutoff. Structures were converged on r²SCAN+rVV10's own forces, to 0.05 eV/Å, or at worst 0.1, unless a doubt says otherwise, by our optimiser, in which a learned potential only chooses the next point. Each energy is then a single point with a search for lower electronic states, magnetic ones included. The values in optB88-vdW and rev-vdW-DF2 are such single points on r²SCAN+rVV10's structures, and not those methods' own minima or saddles.", "search": "The structures were proposed by the potential PET-MAD (PET-MAD-S 1.6, learned from r²SCAN without spin), with D3(BJ) added. For binding, the whole precursor was dropped on the layer from up to 32 starts, and the lowest were briefly annealed with the layer. A reaction's own start counts as bound too, unless the potential's way in to it has a hump that would hinder it. A lower start behind such a hump is noted, or listed as a reaction if it binds by over 1.8 eV. Each search's energies count from the lowest, in DFT, of a few forms of the layer alone, among them any lower one that it had itself made. These reactions were searched, unless a note says otherwise: the sort that is fastest on the clean face and up to two others, at the roomiest places that the layer leaves, and the likeliest of a few sorts of attack on the inhibitor. For each, the precursor was lowered into the layer from up to 32 starts, held with its bonds half made, and annealed. The lowest structures were climbed to saddles, or scanned along those bonds. Where the top was low, the precursor was also drawn back out by stages, to look for a higher point on its way in. DFT then converged the best path's top and its products, but didn't follow the path between them. A saddle has a negative curvature in DFT along the reacting bonds, and may have soft unstable motions besides. Where none was reached, the top is a structure that springs held, without the springs' energy, which can lie above or below the true saddle. Where the way in has a top too, the values are for the one whose free energy at 500 K is estimated to be higher, and each rate takes whichever is higher by its own method and temperature. A second learned potential also annealed some of the best structures, and its structure is used where DFT found that clearly lower. A lower pose or path, or another reaction altogether, may exist.", "warnings": "The optimiser's points go through the program's interface for dynamics, which can warn of a trajectory's energy whenever the search jumps to an unrelated structure. A real change of electronic state at a given structure shows against its single point, and is then listed as a doubt.", "states": "All of these are r²SCAN+rVV10's, unless a key names another method. An atom's number is its place in the cell, and a bonded neighbour is any atom within about 1.3 times the sum of the covalent radii, which at a saddle can be a mere contact. Energies count from the surface before the step, with any arriving gas far away. Atoms' moments are Hirshfeld's. The dipole is the whole cell's, and is positive where its positive end is on top. The room above a site is the mean distance to the inhibitors' nearest heavy atom from points 1.5, 3 and 4.5 Å above it, each counted up to 6 Å. Positions are those of the precursor and the atoms that hold it, with the vacuum along +z.", "rates": "Rates are by transition-state theory, from each named method's energies on r²SCAN+rVV10's structures, with a value for each temperature. The spread is the range of the methods' logarithms. rev-vdW-DF2 and optB88-vdW are close kin, so their agreement shows little. Gases are ideal, with their translation, rigid rotation, symmetry number and spin. Vibrations from the clean face are r²SCAN+rVV10's harmonic ones for the same sort of state without the inhibitor, so they leave out any entropy that crowding takes. Estimated vibrations come from a rule of ours, which turns a gas's rigid motions into soft vibrations and is fitted to calculated ones, so their prefactors are only typical ones. On 919 calculated states, most of them outside that fit, it misses the free energy's thermal part by 12% on average (about 13-fold in a rate at 280 °C), and by far more with bulky ligands, so it's shifted to match a like calculated state where there is one. Every site is taken to cover 0.2 nm², to match the calculated one, to ignore its neighbours and to trap each molecule that strikes it while it's empty. Desorption follows from that by detailed balance. “At once” marks a constant over kT/h, about 10¹³ s⁻¹, where this theory fails and no spread is given. A reaction's rate is how fast an unreacted site is converted for good, if that were its only reaction. A product can fall back until its by-product leaves, or until a further step uses it up, which is assumed to take a second. Only the time that a site spends unreacted is counted, so a rate can exceed that step's. The rate includes the wait for a molecule, so it can't exceed the collisions, and methods that all reach that limit may still differ on the barrier. Tunnelling, other conformers and a weakly bound molecule's free gliding are left out, so the spread isn't the whole error. These are single steps on an ideal face, and not rates of growth."}, "known_errors": ["This method's transition states missed our check against measurements: r²SCAN+rVV10 put 18 of 19, mostly of small molecules on silicon and metals, lower against the gas than experiments do, and was off by 0.38 eV on average (76% of their mean size, or 3.7 decades in a rate at 250 °C), and rev-vdW-DF2 by 0.30 eV (59%). A second check judged r²SCAN+rVV10's mean errors by pass marks that we fixed beforehand. Its measurements are mostly of small molecules, and its desorptions mostly of weakly bound ones, near 200 K. The 55 free-energy barriers to desorption from metals were 22% off, mostly too high, which passes, but is no better than guessing one value for all (rev-vdW-DF2 was 30% off, mostly too low, and misses). Without Au and Ag r²SCAN+rVV10's error is 32%, which would miss. The 31 on bare oxides and graphite were 18% off, which passes (rev-vdW-DF2 was 29% off, and misses). The 20 prefactors of desorption were 1.5 decades off, mostly too high, which only just passes, but is no better than guessing one value for all. The 16 free-energy barriers to a first reaction on metals were 26% off, mostly too low, which misses (rev-vdW-DF2 was 26% off, mostly too low, and misses). The 14 free-energy barriers to a layer's decomposition on metals were 51% off, mostly too high, which misses, and is no better than guessing one value for all (rev-vdW-DF2 was 50% off, and misses). The worst was four times too high, in a perfect layer that left its fragments no free site, and 3 more layers gave no value. The 10 chances that a precursor reacts at a collision were 4.2 decades off, too high in 8, which misses, and is no better than guessing one value for all (rev-vdW-DF2 was 4.0 decades off, too high in 8, and misses). About half of those references are our estimates from the dose that saturates a face, whereas the calculation is for its best site. The 12 chances that H₂ or CH₄ reacts at a collision with a metal were 1.6 decades off, too high in 12, which passes (rev-vdW-DF2 was 1.0 decades off, too high in 10, and passes). The 43 full layers' densities were 27% off, which misses. On metals the outcome was right for 42 of 43 molecules that react on heating, and 18 of 27 that leave whole, which misses. Another 5 of its slowest cases hadn't ended. No rate was checked for a precursor of Mo, Ru or Hf, on a native oxide, or for any precursor on a layer.", "The layer is one packing in a small periodic cell, on an ideal slab, and a missing molecule repeats in every cell. A real layer has a range of gaps, and boundaries and dirt, and can spread aside to make room. A co-reactant can also change it, as by hydrolysing a silane's remaining ligands. So these numbers don't say whether a real film grows. No barrier in a layer has been checked against a measurement.", "Forty cases on layers were searched again, from another seed and with twice the effort. In r²SCAN+rVV10, 76 bound states moved by 0.06 eV on average (5% of the binding), and three were lower by 0.2 to 0.9 eV. 126 reactions' tops moved by 0.15 eV (13% of their mean distance from the gas's level): 12 were lower by 0.2 to 1.3 eV, and 14 higher by 0.2 to 1.0. So the fastest rate at 250 °C moved over a hundredfold on 17 of 75 faces. Both searches share their potentials and their rules for sites, and can miss the same path.", "Outside the rates, energies are electronic ones, extrapolated to no smearing, with no zero-point, thermal or entropy terms and no spin–orbit coupling. They hold for this slab and coverage, and the slab's size wasn't varied for this case.", "These are calculated steps on ideal slabs, and no forecast of whether or where a film grows, even where the methods agree. A rule that we built on such steps called 22 of 50 published cases of selective deposition rightly (44%), where always saying “no selectivity” gets 25."], "on_the_full_layer": {"the_layer_alone": {"room_above_the_roomiest_site_Å": 2.7, "work_function_eV": 3.86, "dipole_e_Å": 0.81}, "binding": {"doubts": ["Some of these results are doubtful; see the notes after them."], "value": {"quantity": "adsorption energy of the whole precursor, which is negative where it binds", "eV": {"r²SCAN+rVV10": -1.14, "optB88-vdW": -1.27, "rev-vdW-DF2": -1.03}, "agreement": "The slab's 3 methods with dispersion agree on the sign, and span 0.24 eV, or 21% of r²SCAN+rVV10's value."}, "held_by": "the charge that it has traded with the surface, with no bond or hydrogen bond, going by distances", "shortest_distances_Å": {"its Cl to an inhibitor's H": 2.74}, "height_of_its_Mo_above_the_undisturbed_layer's_highest_heavy_atom_Å": 1.7, "bader_charge_of_the_bound_molecule_e": -0.57, "notes_on_the_results": {"doubts": ["The bound precursor is partly or wholly an ion, with no bond to the face or the layer. Such ions repel, so this binding holds only for about one to a cell, and doesn't show that they would fill the sites. No hybrid checked that transfer of charge, which semilocal functionals tend to overstate."]}}, "reactions": [{"sort": "scission of its Mo–Cl bond", "equation": "MoCl₅ → MoCl₄* + Cl*"}], "not_searched": ["No attack on the inhibitor was searched, since none of the usual sorts suits it and this precursor."], "rates": {"celsius": [250, 400, 550], "gas_pressure_Pa": 10, "log10_collisions_with_a_site_per_second": [4.1, 4.1, 4.0], "the_whole_molecule": {"vibrations": "estimated", "entropy_of_adsorption_J_per_mol_K_at_400_C_and_1_bar": -172, "desorption": {"log10_prefactor_per_second_at_400_C": 16.8, "arrhenius_activation_energy_eV_at_400_C": {"r²SCAN+rVV10": 0.99, "rev-vdW-DF2": 0.88, "optB88-vdW": 1.13}, "log10_rate_constant_per_second": {"r²SCAN+rVV10": [7.3, 9.4, 10.8], "rev-vdW-DF2": [8.3, 10.2, 11.4], "optB88-vdW": [5.9, 8.4, 9.9], "spread": [2.4, 1.8, 1.5]}}, "log10_share_of_sites_taken_if_it_did_not_react": {"r²SCAN+rVV10": [-3.1, -5.3, -6.7], "rev-vdW-DF2": [-4.2, -6.2, -7.4], "optB88-vdW": [-1.8, -4.3, -5.9], "spread": [2.4, 1.9, 1.5]}}, "reactions": [{"equation": "MoCl₅ → MoCl₄* + Cl*"}]}}, "on_the_layer_with_one_molecule_missing": {"the_layer_alone": {"room_above_the_roomiest_site_Å": 3.7, "work_function_eV": 4.01, "dipole_e_Å": 0.73}, "binding": {"doubts": ["Some of these results are doubtful; see the notes after them."], "value": {"quantity": "adsorption energy of the whole precursor, which is negative where it binds", "eV": {"r²SCAN+rVV10": -1.38, "optB88-vdW": -1.56, "rev-vdW-DF2": -1.25}, "agreement": "The slab's 3 methods with dispersion agree on the sign, and span 0.31 eV, or 22% of r²SCAN+rVV10's value."}, "held_by": "the charge that it has traded with the surface, with no bond or hydrogen bond, going by distances", "shortest_distances_Å": {"its Cl to the face's Si": 3.49}, "height_of_its_Mo_above_the_undisturbed_layer's_highest_heavy_atom_Å": -0.5, "bader_charge_of_the_bound_molecule_e": -0.68, "notes_on_the_results": {"doubts": ["The bound precursor is partly or wholly an ion, with no bond to the face or the layer. Such ions repel, so this binding holds only for about one to a cell, and doesn't show that they would fill the sites. No hybrid checked that transfer of charge, which semilocal functionals tend to overstate."]}}, "reactions": [{"sort": "scission of its Mo–Cl bond", "equation": "MoCl₅ → MoCl₄* + Cl*"}], "not_searched": ["No further reaction was searched, since in the learned potential the precursor reacts freely with the face itself."], "rates": {"celsius": [250, 400, 550], "gas_pressure_Pa": 10, "log10_collisions_with_a_site_per_second": [4.1, 4.1, 4.0], "the_whole_molecule": {"vibrations": "estimated", "entropy_of_adsorption_J_per_mol_K_at_400_C_and_1_bar": -172, "desorption": {"log10_prefactor_per_second_at_400_C": 16.8, "arrhenius_activation_energy_eV_at_400_C": {"r²SCAN+rVV10": 1.23, "rev-vdW-DF2": 1.11, "optB88-vdW": 1.42}, "log10_rate_constant_per_second": {"r²SCAN+rVV10": [4.9, 7.6, 9.3], "rev-vdW-DF2": [6.1, 8.5, 10.0], "optB88-vdW": [3.1, 6.2, 8.1], "spread": [3.0, 2.3, 1.9]}}, "log10_share_of_sites_taken_if_it_did_not_react": {"r²SCAN+rVV10": [-0.9, -3.5, -5.2], "rev-vdW-DF2": [-2.0, -4.5, -6.0], "optB88-vdW": [0.0, -2.1, -4.1], "spread": [2.0, 2.4, 1.9]}}, "reactions": [{"equation": "MoCl₅ → MoCl₄* + Cl*"}]}}, "run_times": ["annealing of the layer with the learned potential PET-MAD and D3(BJ), 2 runs (125 to 147 atoms): 647 to 686 s each on 16 vCPUs (AMD EPYC, Intel Xeon).", "search for the precursor's poses on the layer with the learned potential PET-MAD and D3(BJ), 2 runs (131 to 153 atoms): 570 to 695 s each on 16 vCPUs (Intel Xeon).", "search for the precursor's reaction in the layer with the learned potential PET-MAD and D3(BJ), 2 runs (131 to 153 atoms): 3,272 to 3,708 s each on 16 vCPUs (AMD EPYC, Intel Xeon).", "r²SCAN+rVV10 relaxation of a molecule in the DFT code, with the learned potential PET-MAD choosing the steps (6 atoms): 102 s on 8 vCPUs (AMD EPYC).", "r²SCAN+rVV10 single point of a molecule in the DFT code, with a search for lower electronic states (6 atoms): 49 s on 8 vCPUs (AMD EPYC).", "r²SCAN+rVV10 relaxation, with the learned potential PET-MAD choosing the steps, 2 runs (153 atoms): 468 to 598 s each on 32 vCPUs (AMD EPYC).", "anneals by molecular dynamics, and relaxations with a learned potential, and not DFT, 5 runs (131 to 153 atoms): 44 to 126 s each on one shared H100.", "r²SCAN+rVV10 single point, with a search for lower electronic states, 4 runs (153 atoms): 294 to 864 s each on 32 vCPUs (AMD EPYC, Intel Xeon).", "r²SCAN+rVV10 relaxation, with the learned potential PET-MAD choosing the steps, 5 runs (125 to 147 atoms): 72 to 2,158 s each on 16 vCPUs (AMD EPYC, Intel Xeon).", "r²SCAN+rVV10 single point, with a search for lower electronic states, 5 runs (125 to 147 atoms): 799 to 1,401 s each on 16 vCPUs (Intel Xeon).", "r²SCAN+rVV10 search for a saddle in the DFT code, with the learned potential PET-MAD choosing the steps (153 atoms): 1,644 s on 32 vCPUs (Intel Xeon).", "r²SCAN+rVV10 held relaxation, with the learned potential PET-MAD choosing the steps (153 atoms): 704 s on 32 vCPUs (AMD EPYC).", "rev-vdW-DF2 single point, with a search for lower electronic states, 5 runs (125 to 147 atoms): 229 to 927 s each on 16 vCPUs (AMD EPYC, Intel Xeon).", "optB88-vdW single point, with a search for lower electronic states, 5 runs (125 to 147 atoms): 445 to 935 s each on 16 vCPUs (Intel Xeon).", "rev-vdW-DF2 single point of a molecule in the DFT code, with a search for lower electronic states (6 atoms): 35 s on 8 vCPUs (AMD EPYC).", "optB88-vdW single point of a molecule in the DFT code, with a search for lower electronic states (6 atoms): 52 s on 8 vCPUs (AMD EPYC).", "rev-vdW-DF2 single point, with a search for lower electronic states, 4 runs (153 atoms): 197 to 533 s each on 32 vCPUs (AMD EPYC, Intel Xeon).", "optB88-vdW single point, with a search for lower electronic states, 4 runs (153 atoms): 167 to 291 s each on 32 vCPUs (AMD EPYC, Intel Xeon).", "r²SCAN+rVV10 search for a saddle in the DFT code, with the learned potential PET-MAD choosing the steps (131 atoms): 8,060 s on 16 vCPUs (Intel Xeon)."]}